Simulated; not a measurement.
{"formula": "Ba3MgNb2O9", "space_group": "P-3m1", "property": "point defect", "of": {"defect": "Mg vacancy"}, "method": {"name": "r²SCAN supercell at one k-point, searched from several starting structures in PBEsol, corrected for its size, and set against HSE06's band edges", "program": "VASP 6.6.1, with our DFT code for the band edges and the permittivity, and pydefect 0.10.1 for the correction", "known_error": "This sort of defect wasn't checked systematically, but donors' levels deeper than 0.1 eV were 0.4 eV from measured ones on average, and anion vacancies' 0.6 eV; formation energies were 0.5 eV off for Schottky and Frenkel pairs, nearly all in halides, and a like calculation of neutral oxygen vacancies was 0.8 eV off."}, "notes": ["Charges from +4 to −2 were calculated, in a supercell of 90 atoms whose images lie 10.0 Å apart. There, at one mean-value k-point, away from Γ, VASP relaxed 42 defect structures with PBEsol, and then, with r²SCAN, the best at each charge that the defect held. A relaxation stops, often at its first step in the second functional, once it is predicted to gain under 4 meV more in the first or 8 meV in the second, and that gain is counted. One that runs out of steps may have up to 50 meV left. The size correction (after Kumagai and Oba) uses a static permittivity of 27 to 45 by axis.", "At a charge of 0 or above, the vacancy's holes can bond the anions around it in many ways. So further starting structures brought those anions together, or moved one towards the empty site. The most promising new structures, if any, were also relaxed in r²SCAN, and count where it finds them clearly lower. A still lower one isn't ruled out.", "The remaining notes are on the crystal's structure and ground state.", "In a wide-gap oxide of Ti, V, Nb, Ta, Mo or W, the gap in r²SCAN is typically 0 to 15% below the measured edge of absorption, by our tests."], "caution": "Some of these results are doubtful; see the notes after them.", "structure": {"cell": {"a": 5.785, "c": 7.1}, "sites": [["Ba", "1a", 0, 0, 0], ["Ba", "2d", "1/3", "2/3", 0.3331], ["Mg", "1b", 0, 0, 0.5], ["Nb", "2d", "1/3", "2/3", 0.8212], ["O", "3e", 0.5, 0, 0], ["O", "6i", 0.1718, 0.8282, 0.6745]], "relaxed_in": "r²SCAN", "starting_structure": "a measured one from the Crystallography Open Database"}, "values": {"host_band_gap_eV": 4.27, "stable_charges": [4, 3, 2, -2], "further_charges_may_be_stable": true, "transition_levels": [{"charges": "+4/+3", "above_valence_band_eV": null, "below_conduction_band_eV": null}, {"charges": "+3/+2", "above_valence_band_eV": null, "below_conduction_band_eV": null}, {"charges": "+2/-2", "above_valence_band_eV": null, "below_conduction_band_eV": null}], "formation_energy_with_fermi_level_at_valence_band_top_eV": {"+4": null, "+3": null, "+2": null, "+1": 2.65, "-2": 5.59}, "formation_energy_with_fermi_level_in_mid_gap_eV": 1.32, "growth_for_these_energies": {"favours_the_defect": "most", "chemical_potentials_from_elements_at_0_K_eV": {"Mg": -5.72}, "in_equilibrium_with": ["O₂ gas at 1000 K and 1 bar", "solid Ba₄Nb₂O₉ from the Materials Project", "solid Ba₅Nb₄O₁₅ from the Materials Project"]}, "opposite_growth": {"chemical_potentials_from_elements_at_0_K_eV": {"Mg": -0.8}, "in_equilibrium_with": ["elemental Nb", "solid MgO from the Materials Project", "solid BaO from the Materials Project"], "adds_to_formation_energy_eV": 4.92}, "unpaired_electrons": {"+4": null, "+3": null, "+2": null, "-2": 0}}, "ground_state": {"method": "r²SCAN", "program": "our DFT code", "energy_above_hull_meV_per_atom": 0, "magnetic_order": "none"}, "notes_on_the_results": {"notes": ["Aligned by the mean electrostatic potential, HSE06's valence-band top lies 0.74 eV below r²SCAN's, and its conduction-band bottom 0.30 eV above r²SCAN's, whose gap is 3.24 eV with the supercell's settings. Unless it is said below, a deep level stays put while those edges move, so its depth changes by that edge's shift.", "At a charge of −2, its 6 nearest O (at first 2.12 Å away) move about 0.1 Å outwards. At a charge of +2, with two unpaired electrons and 83% of the atoms' spin on two O, one O atom nearby moves 1.1 Å towards the site, and then has 1 O at 1.24 Å, while one other O atom moves 0.8 Å towards the site. At a charge of +3, with one unpaired electron and 86% of the atoms' spin on three O, one O atom nearby moves 1.7 Å towards the site, and then has 2 O at 1.37 Å. At a charge of +4, one O atom nearby moves 2.0 Å, into the empty site, and then has 2 O at 1.41 to 1.49 Å, while one other O atom moves 1.5 Å, and 4 atoms have between them formed 3 O–O bonds of 1.41 to 1.49 Å.", "Where this defect's charge is +4, +3, +2 or +1, an atom has left its site, or a carrier lies some way off, so the defect has no clear centre. The size correction's point charge is then put at whichever of several places, among the defect's parts, makes the correction largest. One point charge describes so extended a defect only roughly, so those energies and their levels are less sure.", "With the Fermi level at the valence-band top, Nb on Mg's site and a distant vacancy of Nb together cost 3.5 eV less, so there this vacancy may turn into such a pair.", "With the Fermi level at the valence-band top, the formation energy is 4.63 eV at a charge of 0 and 4.90 eV at −1. By these runs those charges are never stable.", "O₂ is taken as no richer than at 1000 K and 1 bar, and all else is at 0 K. With the Fermi level near enough to the valence-band top, or less than 1.48 eV below the conduction-band bottom, its energy is below zero, so it would form until it had pushed the Fermi level back.", "The charge +3 is stable by only 0.07 eV, which is within this method's error, so it may not be stable at all. Each charge's spin was chosen at a k-point that splits degenerate levels, and in PBEsol unless another came close there, so a higher one may be the true one. Only the nearest neighbours are listed, so longer bonds may be left out. In such a compound of Nb, HSE06's gap may be too wide as well as too narrow, and the levels' depths err with it. The edges' error also passes into the formation energies of charged states, and of those with a shallow or localised carrier.", "Separate calculations, on this crystal or similar ones, suggest that, at a charge of +4, +3 or +2, the vacancy may have a lower structure than this search found. So the values that this is estimated to change most aren't given, and others may be off by some tenths of an eV. The other values and notes are for the structures that were found, which may persist behind a barrier that wasn't calculated.", "At one or more charges, the potentials at the distant atoms, on which the correction for the supercell's size is aligned, disagree among themselves. So that correction is unusually uncertain there, and the values that it's likeliest to spoil aren't given."]}, "run_times": {"this_property": ["Our DFT code, r²SCAN single point (15 atoms, 4×4×4 k-mesh): 8 s on 4 vCPUs (AMD EPYC).", "Our DFT code, HSE06 single point with band energies (15 atoms, 36 k-points, bands at 2 k-points): 39 s on 16 vCPUs (AMD EPYC).", "Our DFT code, r²SCAN single point with band energies (15 atoms, 100 k-points, bands at 4 k-points): 9 s on 4 vCPUs (AMD EPYC).", "Our DFT code, r²SCAN DFPT Γ-point phonons, permittivity and Born charges with their ground state (15 atoms, 4×4×4 k-mesh, further k-points of its own for the field's response): 44 s on 16 vCPUs (Intel Xeon).", "pydefect, finite-size charge corrections, 52 runs: 2 to 4 s each on 4 vCPUs, summing to 2.0 min.", "Its runs, timed or not, include those on the perfect crystal, and any on an element, but not those behind its hull of competing phases."]}}